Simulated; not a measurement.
{"formula": "ZrCuAg2", "space_group": "Pmm2", "property": "orbital make-up of the electronic states", "method": {"name": "r²SCAN, with Löwdin's projections of the states", "program": "our DFT code", "known_error": "In our tests on 61 crystals, our DFT code and VASP agreed within 0.05 eV on a centre and 1 point on a share nine times in ten, but another choice of orbitals often changes a share by 10 to 60% of itself, and typically moves a centre by 0.1 eV, or by 0.3 for an early metal's d and 0.7 for a metal's p."}, "notes": ["Our DFT code projects the states on free atoms' orbitals, made orthogonal by Löwdin's method, and our own script averages over energy, so counts and shares are approximate.", "A shell's centre is the mean energy of the middle 80% of its filled states, over all its element's atoms, and its marks are the means around their 10% and 90% points. Its count includes its share of the bonds, so a formally empty shell has one too.", "Energies are from the Fermi level, and states are counted down to −12 eV, or −17 for Zr 4d. A shell may have gaps between its marks, so its centre is a mean and needn't be a level. Weight in a distant band can pull a mark far out, and the centre too.", "Densities of states are of both spins, and are converged to about 5%, except beside narrow peaks and in dips. Those at the Fermi level are averaged over about 0.1 eV, so beside a steep edge they take in its tail.", "The rest of the states lies in shells that aren't named, such as most elements' outer s, or in no orbital, as between the atoms. Most metals' empty p shells aren't projected on, so their neighbours' counts and shares take in part of that weight."], "values": {"filled_shells": {"Zr 4d": {"electrons_per_atom": 3.2, "centre_eV": -1.85, "lower_mark_eV": -4.9, "upper_mark_eV": -0.3}, "Cu 3d": {"electrons_per_atom": 9.7, "centre_eV": -3.1, "lower_mark_eV": -4.2, "upper_mark_eV": -2.4}, "Ag 4d": {"electrons_per_atom": 9.8, "centre_eV": -5.07, "lower_mark_eV": -6.2, "upper_mark_eV": -3.6}}, "states_at_the_fermi_level_per_eV_per_atom": 0.46, "mean_states_per_eV_per_atom_in_ranges_from_the_fermi_level": {"−1.5 to 0 eV": 0.51, "−0.3 to 0 eV": 0.46, "0 to 0.3 eV": 0.5, "0 to 1.5 eV": 0.54}, "shares_at_the_fermi_level_percent": {"Zr 4d": 56, "Cu 3d": 5, "Ag 4d": 4, "the rest": 35}, "states_at_the_fermi_level_per_eV_per_atom_of_its_element": {"Zr 4d": 1.01, "Cu 3d": 0.096, "Ag 4d": 0.039}}, "structure": {"cell": {"a": 2.953, "b": 3.339, "c": 6.983}, "sites": [["Zr", "1a", 0, 0, 0], ["Cu", "1d", 0.5, 0.5, 0.2406], ["Ag", "1a", 0, 0, 0.4509], ["Ag", "1d", 0.5, 0.5, 0.7049]], "relaxed_in": "r²SCAN", "starting_structure": "a calculated one from the Alexandria database"}, "ground_state": {"method": "r²SCAN", "program": "our DFT code", "energy_above_hull_meV_per_atom": 102, "magnetic_order": "none"}, "notes_on_the_results": {"notes": ["Within 1.5 eV of the Fermi level the density of states, per eV and atom and averaged over about 0.1 eV, is highest (0.72) at +0.45 eV. Within 1.5 eV of the Fermi level it is lowest (0.39) at −1.10 eV."]}, "run_times": {"this_property": ["Our DFT code, r²SCAN single point with density of states (4 atoms, 660 k-points, 4,400-point k-mesh for the density of states): 1.9 min on 4 vCPUs (Intel Xeon)."]}}